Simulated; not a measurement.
{"formula": "MgNi2In4", "space_group": "R-3m", "property": "plasma frequency and Fermi velocity", "method": {"name": "r²SCAN", "program": "The DFT code and BoltzTraP2 26.3.1", "known_error": "In our tests on 28 metals, its plasma frequencies missed the measured ones by 13% in the median and were mostly too high, most of all in the magnets Fe and FeSn, at 1.7 and 2.6 times the measured."}, "notes": ["BoltzTraP2 interpolated the bands from 438 irreducible k-points. The sums over the Fermi surface are at 300 K, without spin–orbit coupling. The plasma frequency is Drude's, unscreened. All electrons are taken to have one mean free path λ, which isn't calculated. Correlations that make electrons heavier are left out."], "values": {"plasma_frequency_eV": 5.79, "rms_fermi_velocity_1e5_m_per_s": 7.52, "resistivity_times_mean_free_path_1e-16_ohm_m2": 11.8, "lowest_plasma_frequency_eV": 3.84, "highest_plasma_frequency_eV": 6.54, "resistivity_times_mean_free_path_along_best_axis_1e-16_ohm_m2": 9.53, "resistivity_times_mean_free_path_along_worst_axis_1e-16_ohm_m2": 22.3}, "structure": {"cell": {"a": 4.323, "c": 26.901}, "sites": [["Mg", "3a", 0, 0, 0], ["Ni", "6c", 0, 0, 0.0984], ["In", "6c", 0, 0, 0.1989], ["In", "6c", 0, 0, 0.4009]], "relaxed_in": "r²SCAN", "starting_structure": "a calculated one from the Alexandria database"}, "ground_state": {"method": "r²SCAN", "program": "dft", "energy_above_hull_meV_per_atom": 65, "magnetic_order": "none"}, "notes_on_the_results": {"notes": ["The plasma frequency is 6.54 eV in the ab plane and 3.84 along c, with a root mean square of 5.79. On their own k-mesh, these sums have 0.47 states per eV and atom at the Fermi level.", "The resistivity times λ is 9.53 × 10⁻¹⁶ Ω m² in the ab plane and 22.3 along c, with a harmonic mean of 11.8."]}, "run_times": {"this_property": ["r²SCAN single point with band energies, 2 runs (7 atoms, 392 k-points): 10 s (bands at 66 k-points) and 24 s (bands at 144 k-points) on 4 vCPUs (AMD EPYC).", "r²SCAN single point with band energies, 3 runs (7 atoms, 392 k-points): from 7 s to 11 s (both of those: bands at 320 k-points) on 16 vCPUs (AMD EPYC), summing to 28 s.", "BoltzTraP2, band interpolation and Boltzmann transport, 3 runs (7 atoms, 7 bands): from 12 s (66 irreducible k-points) to 13 s (438 irreducible k-points) on 4 vCPUs (Intel Xeon), summing to 37 s.", "Together these used 12 vCPU-minutes."]}}